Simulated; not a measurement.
{"formula": "AgHg2GaS4", "space_group": "I-42m", "property": "point defect", "of": {"defect": "Mg on Ga's site"}, "method": {"name": "r²SCAN supercell at one k-point, searched from several starting structures in PBEsol, corrected for its size, and set against HSE06's band edges", "program": "VASP 6.6.1, with our DFT code for the band edges and the permittivity, and pydefect 0.10.1 for the correction", "known_error": "Twenty-four acceptors' levels were 0.26 eV from measured ones on average, and mostly too deep, and localised holes were up to 0.8 eV too deep; formation energies were 0.5 eV off for Schottky and Frenkel pairs, nearly all in halides, and a like calculation of neutral oxygen vacancies was 0.8 eV off."}, "notes": ["The remaining notes are on the crystal's structure and ground state.", "r²SCAN puts Cu's and Ag's filled d levels too high, so such a compound's gap is typically 0.6 to 1.1 eV too narrow, and can close."], "caution": "Some of these results are doubtful; see the notes after them.", "structure": {"cell": {"a": 5.841, "c": 11.124}, "sites": [["Ag", "2a", 0, 0, 0], ["Hg", "4d", 0, 0.5, 0.25], ["Ga", "2b", 0, 0, 0.5], ["S", "8i", 0.2304, 0.2304, 0.3856]], "relaxed_in": "r²SCAN", "starting_structure": "a calculated one, made by putting other elements into a structure from the Materials Project or the Crystallography Open Database and relaxing it with the learned potential PET-OMat"}, "values": {"host_band_gap_eV": 1.19, "stable_charges": [1, 0, -1], "transition_levels": [{"charges": "+1/0", "above_valence_band_eV": null, "below_conduction_band_eV": null}, {"charges": "0/-1", "above_valence_band_eV": 0.21, "below_conduction_band_eV": 0.98}], "formation_energy_with_fermi_level_at_valence_band_top_eV": {"+1": 1.05, "0": 1.06, "-1": 1.27}, "formation_energy_with_fermi_level_in_mid_gap_eV": 0.68, "growth_for_these_energies": {"favours_the_defect": "most", "chemical_potentials_from_elements_at_0_K_eV": {"Mg": -3.33, "Ga": -2.29}, "in_equilibrium_with": ["the phases into which the crystal would decompose, in its place", "solid HgS from the Materials Project", "solid AgGaS₂ from the Materials Project", "solid AgS₂ (structure by analogy)", "solid MgS from the Materials Project", "solid Ag₂HgS₂ from Alexandria"]}, "unpaired_electrons": {"+1": 0, "0": 1, "-1": 0}}, "ground_state": {"method": "r²SCAN", "program": "our DFT code", "energy_above_hull_meV_per_atom": 18, "magnetic_order": "none"}, "notes_on_the_results": {"notes": ["Charges from +1 to −1 were calculated, in a supercell of 48 atoms whose images lie 10.8 Å apart. There, at one mean-value k-point, away from Γ, VASP relaxed ten defect structures with PBEsol, and then, with r²SCAN, the best at each charge that the defect held. A relaxation stops, often at its first step in the second functional, once it is predicted to gain under 4 meV more in the first or 8 meV in the second, and that gain is counted. One that runs out of steps may have up to 50 meV left. The size correction (after Kumagai and Oba) uses a static permittivity of 13.5 to 19.1 by axis, from our DFT code's perturbation theory with r²SCAN. That functional gives this crystal a direct gap of only 0.53 eV, so the permittivity is a rough one, from a coarse k-mesh that avoids the points of high symmetry.", "Aligned by the mean electrostatic potential, HSE06's valence-band top lies 0.43 eV below r²SCAN's, and its conduction-band bottom 0.24 eV above r²SCAN's, whose gap is 0.52 eV with the supercell's settings. These values leave out spin–orbit coupling, which hardly changes the ground state's gap. Unless it is said below, a deep level stays put while those edges move, so its depth changes by that edge's shift.", "The level (+1/0) isn't settled, since if the localised hole comes out too deep, it comes out too near the valence band. The crossing (+1/−1) doesn't depend on that, and lies 0.11 eV above the valence-band top. At the level (0/−1) the hole is localised on and around one Ag (one with 4 S neighbours), though it is at the point of spreading. Its energy is taken from the orbital that it empties, in the distorted cell with that orbital filled, since r²SCAN would spread it out, and moves with the valence-band top from r²SCAN to HSE06. In our tests holes that spread this far over their neighbours came out 0.2 to 0.3 eV too deep in a cell of the usual size. So this acceptor may really be shallow.", "At a charge of −1, it has 4 S at 2.40 Å, where Ga had 4 S at 2.29 Å. At a charge of +1, it has 4 S at 2.34 to 2.46 Å, where Ga had 4 S at 2.29 Å, and lies 0.5 Å off the site, and 2 S atoms have moved 0.8 to 0.9 Å off their sites, and two S have formed a bond of 2.12 Å. At a charge of 0 the defect has the localised hole. 29% of its orbital is on one Ag, with 30% in all on three S nearby. The Ag's 4 bonds to S, of 2.52 to 2.56 Å, change by between −0.04 and +0.03 Å. Farther out, two Hg at 4.01 to 4.04 Å move most, by 0.11 to 0.14 Å outwards.", "These energies put the crystal 18 meV per atom above its competing phases of other formulas, which is within the functional's error, so it is taken as level with them, which narrows the chemical potentials' range or fixes them.", "The following capture's numbers are only for information, and aren't settled, since the carrier is loosely trapped, and in GaN such a one's emission came out 0.8 eV too low. At a charge of 0 the defect can capture an electron from the conduction-band bottom, which frees 0.98 eV. The atoms then move, by 2.8 amu^½ Å in mass-weighted distance, and give 0.28 eV to phonons, so the emission peaks at 0.70 eV. Of that relaxation, 0.13 eV is the correction for the cell's size, mostly for the ions' polarisation beyond it. The motion and its forces are only those within the cell. By the forces that set off that motion, the phonons' mean energy is 26 meV, and so the Huang–Rhys factor is 11. That makes the band 0.20 eV wide at half its height in the cold, and 0.29 eV at 300 K. The two states' parabolas cross 0.44 eV up, which is the classical barrier to capture without light. Any error in HSE06's gap passes into these energies.", "These numbers aren't settled, and are only for information. Counted from the valence-band top, the runs put the level (+1/0) at 0.01 eV.", "The charge 0 is stable by only 0.10 eV, which is within this method's error, so it may not be stable at all. This Mg has no valence electron left to give once the defect's charge is −1, so at +1 the further holes are on the host's atoms. Only the nearest neighbours are listed, so longer bonds may be left out."]}, "run_times": {"this_property": ["Our DFT code, HSE06 single point with band energies (8 atoms, 75 k-points, bands at 1 k-point): 32 s on 16 vCPUs (AMD EPYC).", "Our DFT code, r²SCAN single point with band energies (8 atoms, 5×5×5 k-mesh, bands at 4 k-points): 8 s on 4 vCPUs (AMD EPYC).", "Our DFT code, r²SCAN DFPT permittivity and Born charges with their ground state (8 atoms, 75 k-points): 8.0 min on 4 vCPUs (AMD EPYC).", "Our DFT code, r²SCAN DFPT Γ-point phonons with their ground state (8 atoms, 75 k-points): 7.8 min on 16 vCPUs (AMD EPYC).", "pydefect, finite-size charge corrections, 12 runs: 2 s each on 4 vCPUs (Intel Xeon), summing to 24 s.", "Its runs, timed or not, include those on the perfect crystal, and any on an element, but not those behind its hull of competing phases."]}}